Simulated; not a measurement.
{"formula": "UFeAs2", "space_group": "P4/nmm", "property": "Bader charges", "method": {"name": "r²SCAN, with Bader's analysis of the density", "program": "our DFT code", "known_error": "In our tests on over 100 crystals, our DFT code's and VASP's mean charges of an element differed by 0.01 e in the median, and by about 0.3 e at most, in perchlorates, where our DFT code's match a calculation with all the electrons."}, "notes": ["Sites are numbered by element in the order of the structure's list, and are given only where an element's atoms differ by 0.05 e or more.", "A Bader charge is not an oxidation state: in a salt it's usually smaller, and in an alloy it also counts how the atoms share the space.", "Our own script averages the atoms' charges, and gives any maximum of the density on a bond between two like atoms of a non-metal or metalloid to those atoms.", "Electrons between the atoms, as in an electride, count as an atom's unless the density has a maximum there.", "The values leave out spin–orbit coupling.", "The remaining notes are on the crystal's structure and ground state.", "A partly filled 5f shell has several states in r²SCAN, and a calculation can end in one that is up to 0.1 eV per atom above the lowest, with another gap and another ranking of the magnetic orders. In our tests, r²SCAN's volumes for metals with moments on uranium ran from 4% too small to 7% too large.", "DFT can miss strong correlation in the 5f bands of uranium, so the real states at the Fermi level may be quite different.", "In square sheets of Fe in tetrahedra, r²SCAN gives moments that are too large, and often a gap. Real crystals with such sheets are mostly metals, with smaller moments or, as in FeSe and LiFeAs, no magnetic order.", "r²SCAN can give a metal moments that are too large, or that the real one lacks, and can choose the wrong order."], "caution": "The crystal's structure or ground state is in some doubt; see the notes after the results.", "values": {"mean_charges_e": {"U": 1.55, "Fe": 0.31, "As": -0.93}, "charges_of_unlike_sites_e": {"As1": -0.63, "As2": -1.23}, "mean_basin_volumes_Å3": {"U": 20.1, "Fe": 12.6, "As": 21.3}}, "structure": {"origin_choice": 2, "cell": {"a": 3.966, "c": 9.575}, "sites": [["U", "2c", 0.25, 0.25, 0.2634], ["Fe", "2a", 0.75, 0.25, 0], ["As", "2b", 0.75, 0.25, 0.5], ["As", "2c", 0.25, 0.25, 0.8374]], "relaxed_in": "r²SCAN", "starting_structure": "a calculated one from the Materials Project"}, "ground_state": {"method": "r²SCAN", "program": "our DFT code", "energy_above_hull_meV_per_atom": 0, "magnetic_order": "antiferromagnetic"}, "notes_on_the_results": {"notes": ["The remaining notes are on the crystal's structure and ground state.", "The ground state's moments on uranium are the spins alone, without the orbital moments that spin–orbit coupling brings. The real moments on uranium, and their order, may be quite different, and in many such metals they vanish."]}, "run_times": {"this_property": ["Our DFT code, r²SCAN single point with Bader charges (16 atoms, 324 k-points, spin-polarised): 36 s on 16 vCPUs (AMD EPYC)."]}}